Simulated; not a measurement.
{"formula": "YbU(PO4)2", "space_group": "C2", "property": "a calculation that gave no result", "of": {"calculation": "the analysis of the Fermi level"}, "method": {"name": "the analysis of the Fermi level, for the crystal as relaxed in r²SCAN+U (U = 1 eV on uranium)", "program": "dft"}, "notes": ["The remaining notes are on the crystal's structure and ground state.", "r²SCAN binds trivalent Yb too weakly, by about 0.6 eV for each Yb atom beyond its usual error, and divalent YbCl₂ by 0.4, in our tests against measurement. It also puts Yb's filled 4f levels too high, which narrows the gap of a compound of divalent Yb or closes it.", "The ground state's moments on uranium are the spins alone, without the orbital moments that spin–orbit coupling brings. The real moments on uranium, and their order, may be quite different, or they may vanish.", "r²SCAN+U can choose the wrong magnetic order, or give one to a crystal that really has none."], "caution": "The crystal's structure or ground state is in some doubt; see the notes after the results.", "structure": {"cell": {"a": 7.493, "b": 5.059, "c": 7.977, "beta": 91.56}, "sites": [["Yb", "2a", 0, 0, 0], ["U", "2b", 0, 0.9843, 0.5], ["P", "4c", 0.1076, 0.4335, 0.7572], ["O", "4c", 0.0548, 0.244, 0.2513], ["O", "4c", 0.0536, 0.7262, 0.7579], ["O", "4c", 0.213, 0.354, 0.915], ["O", "4c", 0.2017, 0.3729, 0.5892]], "relaxed_in": "r²SCAN+U (U = 1 eV on uranium)", "starting_structure": "a calculated one from the Alexandria database"}, "ground_state": {"method": "r²SCAN+U", "program": "dft", "energy_above_hull_meV_per_atom": 0, "magnetic_order": "antiferromagnetic"}, "notes_on_the_results": {"notes": ["The DFT code has no result, since this run didn't finish.", "The remaining notes are on the crystal's structure and ground state.", "The ground state's Fermi level lies less than 0.1 eV above a gap of about 0.6 eV, with 2 electrons between them for every 24 atoms, and less than 0.1 eV below a gap of about 1.5 eV, with 2 holes between them for every 24 atoms.", "The crystal comes out as a metal with its U, which suits insulators: a U favours moments, and an order of charges or orbitals that would open a gap can be missed.", "A further run with spin–orbit coupling ended with markedly other moments than the ground state's, which may or may not be the coupling's doing."]}, "run_times": {"this_calculation": ["r²SCAN+U single point with density of states, with its SCF unconverged (24 atoms, 200 k-points, 1,260-point k-mesh for the density of states, spin-polarised): 16 min on 16 vCPUs (Intel Xeon).", "r²SCAN+U single point with density of states, with its SCF unconverged, 2 runs (24 atoms, 616 k-points, 1,260-point k-mesh for the density of states, spin-polarised): 12 to 83 min each on 32 vCPUs.", "r²SCAN+U single point with density of states (24 atoms, 200 k-points, 1,260-point k-mesh for the density of states, spin-polarised): 43 min on 32 vCPUs (Intel Xeon).", "r²SCAN+U single point with density of states, out of memory (24 atoms, 616 k-points, 1,260-point k-mesh for the density of states, spin-polarised): 4 s on 32 vCPUs (AMD EPYC).", "Together these used 78 vCPU-hours."]}}